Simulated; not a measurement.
{"formula": "Ba2SiAs3", "space_group": "Cmce", "property": "electric field gradients and quadrupole couplings", "method": {"name": "r²SCAN+rVV10", "program": "dft", "known_error": "In our tests on 74 crystals, 83 quadrupole couplings of various elements lay typically 10% from the measured ones, and within 25% four times in five, though small ones can be far off."}, "notes": ["The gradients are for atoms at rest. Vzz is the tensor's principal value of largest size. A coupling is the size of eQVzz/h, for the isotope's tabulated quadrupole moment Q (Stone, IAEA, INDC(NDS)-0833, 2021). A site's number counts its element's sites in the structure's order."], "caution": "Some of these results are doubtful; see the notes after them.", "values": {"sites": {"Ba1": {"Vzz_1e21_V_per_m2": 10.4, "asymmetry": 0.12, "isotope": "137Ba", "quadrupole_coupling_size_MHz": 59.6, "highest_NQR_line_MHz": 29.9}, "Ba2": {"Vzz_1e21_V_per_m2": 6.05, "asymmetry": 0.12, "isotope": "137Ba", "quadrupole_coupling_size_MHz": 34.5, "highest_NQR_line_MHz": 17.3}, "Si": {"Vzz_1e21_V_per_m2": -3.48, "asymmetry": 0.91}, "As1": {"Vzz_1e21_V_per_m2": 21.1, "asymmetry": 0.09, "Vzz_axis": "at 41° to its shortest bond (to Si)", "isotope": "75As", "quadrupole_coupling_size_MHz": 158, "highest_NQR_line_MHz": 79.3}, "As2": {"Vzz_1e21_V_per_m2": 14.4, "asymmetry": 0.57, "Vzz_axis": "towards a neighbouring Si", "isotope": "75As", "quadrupole_coupling_size_MHz": 108, "highest_NQR_line_MHz": 57.0}, "As3": {"Vzz_1e21_V_per_m2": 14.6, "asymmetry": 0.57, "Vzz_axis": "towards a neighbouring Si", "isotope": "75As", "quadrupole_coupling_size_MHz": 110, "highest_NQR_line_MHz": 57.8}}}, "structure": {"cell": {"a": 6.506, "b": 13.76, "c": 15.853}, "sites": [["Ba", "8f", 0, 0.0538, 0.1558], ["Ba", "8f", 0, 0.1431, 0.5622], ["Si", "8f", 0, 0.2446, 0.3474], ["As", "8e", 0.25, 0.3197, 0.25], ["As", "8f", 0, 0.0794, 0.3628], ["As", "8f", 0, 0.1484, 0.9605]], "relaxed_in": "r²SCAN+rVV10", "starting_structure": "a calculated one from the Alexandria database"}, "ground_state": {"method": "r²SCAN+rVV10", "program": "dft", "energy_above_hull_meV_per_atom": 50, "magnetic_order": "none"}, "notes_on_the_results": {"notes": ["At As1, a coarser mesh of k-points changes the gradient by 6%.", "By Löwdin's projections, As1's p orbital along the axis of Vzz holds 0.97 electrons, and the two across it 1.30 each on average; As2's p orbital along the axis of Vzz holds 1.10 electrons, and the two across it 1.39 each on average; As3's p orbital along the axis of Vzz holds 1.09 electrons, and the two across it 1.37 each on average. These counts move charge from anions to cations, so they compare only between sites with like neighbours, and to about 0.03 electron. In our tests such counts followed large changes of a gradient, but not always those of about 10%.", "At Ba1, Ba2 and Si, a coarser mesh of k-points may change the gradient by up to a quarter, or by 0.04 × 10²¹ V/m² where it is small.", "Where the asymmetry is near 1, Vzz's sign and axis say little."]}, "run_times": {"this_property": ["r²SCAN+rVV10 single point with electric field gradients, 2 runs (24 atoms): 31 s (128 k-points) and 53 s (320 k-points) on 16 vCPUs (AMD EPYC).", "r²SCAN+rVV10 single point (24 atoms, 128 k-points): 44 s on 16 vCPUs (AMD EPYC).", "Together these used 34 vCPU-minutes."]}}